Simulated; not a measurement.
{"step": "CH3NC(CH3)NCH2* → CH3NC(CH3)NCH* + H*", "face": "RhAl(110)", "about": "Part of a network of reactions for the thermal atomic layer deposition of RhAl on itself. The slab was cut from the crystal at rev-vdW-DF2's lattice (a = 2.990 Å), and is 6.4 Å thick, with its lowest 50% of atoms held and Al and Rh outermost. In rev-vdW-DF2 it had the lowest surface energy of 8 endings of 5 low-index faces that aren't polar, each in its smallest cell, at chemical potentials midway between those of the film's equilibria with its two neighbouring solids. In rev-vdW-DF2's tests of this slab with Cl, CO and an adatom, a finer k-mesh than the energies' moved an energy of adsorption by up to 0.04 eV (2.3%), a wider cell (where the site was the same) by 0.009 eV (0.5%), and more held layers by 0.06 eV (3.7%), where the percentages are of those energies' mean size.", "method": "Plane-wave PAW DFT in our DFT code. rev-vdW-DF2 made the structures and vibrations, from starts that learned potentials proposed, and r²SCAN+rVV10, optB88-vdW and RPBE are single points on those structures. optB88-vdW is close kin to rev-vdW-DF2, so their agreement shows little, and RPBE has no dispersion, so it binds large fragments too weakly. A star marks what is adsorbed. Each fragment is alone in its cell on a clean face, where a film that grows is crowded and rough. Energies are electronic, with no zero-point energy unless they say so. The slab is Al32Rh32, with its lowest 32 atoms held, in a cell of 1.01 nm² by 25 Å, with a dipole correction. Its k-mesh is 2×2 shifted for structures and 3×3 for energies, which are extrapolated from a Gaussian smearing of 0.2 eV. Each energy had a search for lower electronic states. rev-vdW-DF2's also tested for a magnet, and the other methods have spin only where it found one. Wavenumbers are with the slab held still, so by the reduced mass the stretch of a bond to one of its atoms is too low, by up to about half where that atom is much the lighter. Reactants and products are each at their lowest found, and apart, from runs that aren't among those timed here. Free molecules and solids were relaxed in rev-vdW-DF2 too, in cells and meshes of their own, and each method has one cutoff for them and the slab. Atoms count as bonded within 1.22 times the sum of their covalent radii plus 0.1 Å, and hollows of different stacking aren't told apart.", "search": "The learned potential PET-MAD began 18 scans and 40 guesses with the bonds half made, and refined the lowest, which it also tried at 24 other places. Another learned potential climbed from 32 copies of the lowest tops. DFT tried 2 of the lowest paths, and a lower one may exist. Moves between sites and conformers are taken to be faster than the step. One calculator jumped between all these structures, which is the likely cause of any warning on its trajectory's energy.", "known_errors": ["Against 15 barriers of small molecules on Ru, Rh, Ir and NiAl, derived from measurements (three are those of functionals that match molecular beams, one of them RPBE), the mean absolute error was 0.41 eV (46% of the mean size) in rev-vdW-DF2, 0.50 (55%) in r²SCAN+rVV10, 0.35 (39%) in optB88-vdW and 0.16 (18%) in RPBE. On average rev-vdW-DF2 put the 7 from the gas 0.56 eV (77%) too low, the 5 splittings on the surface 0.29 eV (31%) too low and the 3 recombinations 0.28 eV (22%) too high. In rev-vdW-DF2, 29 differences between them of over 0.2 eV (0.87 on average) were 58% off, and 86% had the right sign. So rev-vdW-DF2 missed our pass mark (0.2 eV and 25%, with differences under 50% off and 85% right in sign). RPBE met it. Trends between faces are barely tested. No measured case had a halogen, a precursor or a large ligand, or was on Mo or a silicide.", "A random 162 steps were searched again on PET-MAD alone, about three times as hard and from another seed. In rev-vdW-DF2 its top was over 0.1 eV lower (about 14% of a typical barrier) in 24, and that much higher in 11. Only 10 of the lower ones were converged saddles that lead to the products, and those were at most 0.5 eV lower.", "As a test of the program alone, VASP made r²SCAN+rVV10 single points on the same structures for 1099 steps of smaller fragments without spin. Its barriers differed from our DFT code's by a mean 0.004 eV (0.6% of their mean size), and by at most 0.03."], "outcome": "The top is a saddle that was converged on DFT's forces, with a negative curvature along its mode. DFT relaxations from its two sides gave the structures before and after it. Those could stop at 0.05 eV/Å, so either may be a shelf and no true minimum.", "top_above_the_reactants_eV": {"rev-vdW-DF2": 0.71, "r²SCAN+rVV10": 0.69, "optB88-vdW": 0.83, "RPBE": 0.74, "range": "0.14 eV, 19% of their mean size (0.14 eV without RPBE)"}, "top_above_the_free_molecule_eV": {"rev-vdW-DF2": -1.89, "r²SCAN+rVV10": -2.17, "optB88-vdW": -1.78, "RPBE": -0.4, "range": "1.77 eV, 113% of their mean size (0.39 eV without RPBE)", "signs": "agree"}, "reaction_energy_eV": {"rev-vdW-DF2": 0.12, "r²SCAN+rVV10": 0.07, "optB88-vdW": 0.23, "RPBE": 0.15, "range": "0.16 eV, 112% of their mean size (0.16 eV without RPBE)", "signs": "agree"}, "rates": {"about": "By transition-state theory, at kT/h over the highest in free energy of the top and the two sides, with no tunnelling, diffusion or count of equivalent paths. Where two fragments meet, a constant is per site, and is to be multiplied by both coverages. The adsorbate's atoms vibrate harmonically on a rigid slab, with imaginary modes and those under 50 cm⁻¹ raised to that, which understates the entropy of what is loosely bound.", "°C": [200, 300, 400], "forward": {"rev-vdW-DF2_zero_point_change_to_the_top_eV": -0.15, "rev-vdW-DF2_prefactor_over_the_top_at_300_°C_per_s": "1.2e+13", "log10_rate_constant_per_s": {"rev-vdW-DF2": [7.1, 8.2, 9.0], "r²SCAN+rVV10": [7.3, 8.4, 9.1], "optB88-vdW": [5.9, 7.2, 8.1], "RPBE": [6.8, 7.9, 8.8], "range": [1.4, 1.2, 1.0], "range_without_RPBE": [1.4, 1.2, 1.0]}}, "backward": {"rev-vdW-DF2_zero_point_change_to_the_top_eV": 0.01, "rev-vdW-DF2_prefactor_over_the_top_at_300_°C_per_s": "7.9e+12", "log10_rate_constant_per_s": {"rev-vdW-DF2": [6.5, 7.7, 8.5], "r²SCAN+rVV10": [6.1, 7.3, 8.2], "optB88-vdW": [6.4, 7.6, 8.4], "RPBE": [6.5, 7.6, 8.4], "range": [0.4, 0.4, 0.3], "range_without_RPBE": [0.4, 0.4, 0.3]}}, "from_the_gas": {"about": "Of an ideal gas that is trapped at every collision, and then either leaves or takes this step, on 15 sites a nm².", "collisions_per_site_and_s_at_10_Pa": [8800.0, 8000.0, 7400.0], "log10_chance_per_collision": {"rev-vdW-DF2": [0.0, 0.0, 0.0], "r²SCAN+rVV10": [0.0, 0.0, 0.0], "optB88-vdW": [0.0, 0.0, 0.0], "RPBE": [-1.1, -1.9, -2.4], "range": [1.1, 1.9, 2.4], "range_without_RPBE": [0.0, 0.0, 0.0]}}}, "in_rev-vdW-DF2": {"apart": {"CH3NC(CH3)NCH2*": "C to 1 Rh; N to 1 Al and 1 Rh; N to 1 Al", "CH3NC(CH3)NCH*": "C to 2 Rh; N to 1 Al and 1 Rh; N to 1 Al", "H*": "H to 1 Al and 2 Rh"}, "along_the_path": {"before": {"eV_against_the_top_on_the_structures_mesh": -0.28, "parting_C1–H3_Å": 1.14, "bonded": "C to 2 Rh; H to 1 Rh; N to 1 Al and 1 Rh; N to 1 Al"}, "top": {"eV_against_the_top_on_the_structures_mesh": 0.0, "parting_C1–H3_Å": 1.58, "bonded": "C to 2 Rh; H to 1 Rh; N to 1 Al and 1 Rh; N to 1 Al"}, "after": {"eV_against_the_top_on_the_structures_mesh": -0.44, "parting_C1–H3_Å": 2.95, "bonded": "C to 2 Rh; H to 2 Rh; N to 1 Al and 1 Rh; N to 1 Al"}}, "at_the_top": {"bonds_to_the_slab_Å": {"C1–Rh(s)": [2.09, 2.18], "H3–Rh(s)": [1.65], "N4–Al(s)": [2.04], "N4–Rh(s)": [2.21], "N10–Al(s)": [2.02]}, "own_bonds_Å": {"C1–N4": 1.39, "N4–C5": 1.39, "C5–C6": 1.49, "C5–N10": 1.3, "N10–C11": 1.46}, "bader_charge_e": -0.95, "bader_charges_e": {"C1": 0.17, "N4": -1.33, "C5": 1.0, "C6": 0.02, "N10": -1.32, "C11": 0.32}, "work_function_eV": {"clean": 5.05, "with_it": 3.46}, "d_band_centre_of_the_bonded_atoms_when_clean_eV": -1.61, "largest_move_of_a_slab_atom_Å": 0.2, "wavenumbers_cm-1": "760i 48 78 95 140 144 196 230 254 303 318 362 493 543 546 581 650 807 893 961 994 1053 1080 1124 1194 1221 1300 1347 1384 1415 1426 1431 1441 1560 1797 2916 2932 2983 2986 2991 2996 3052", "structure_Å": "C1 0.00 0.00 1.52; H2 -0.63 0.29 2.37; H3 1.14 1.09 1.60; N4 0.54 -1.28 1.56; C5 0.35 -2.22 2.56; C6 0.52 -1.82 3.99; H7 1.48 -2.22 4.37; H8 0.55 -0.73 4.09; H9 -0.28 -2.23 4.62; N10 0.15 -3.44 2.15; C11 0.14 -4.54 3.11; H12 1.06 -4.55 3.72; H13 -0.74 -4.47 3.78; H14 0.08 -5.49 2.56; Rh(s) -0.89 -1.14 -0.11; Rh(s) 0.80 1.18 -0.01; Al(s) 1.85 -1.41 0.00; Al(s) 0.00 -3.81 0.17"}}, "notes": ["No barrier was sought between the gas and its adsorbed state."], "run_times": ["a search for a fragment's poses with the learned potential PET-MAD (78 atoms): 586 s on 16 vCPUs (Intel Xeon).", "a search for a step's saddles with the learned potential PET-MAD (78 atoms): 420 s on 16 vCPUs (Intel Xeon).", "rev-vdW-DF2 search for a saddle and its ends in our DFT code, with the learned potential PET-MAD choosing the steps (78 atoms): 484 s on 16 vCPUs (AMD EPYC).", "rev-vdW-DF2 relaxation of a slab in our DFT code (64 atoms): 21 s on 16 vCPUs (AMD EPYC).", "rev-vdW-DF2 single point on a slab in our DFT code, with a search for lower electronic states, 3 runs (64 to 78 atoms): 12 to 186 s each on 16 vCPUs (AMD EPYC).", "r²SCAN+rVV10 single point on a slab in our DFT code, with a search for lower electronic states, 2 runs (64 to 78 atoms): 72 to 218 s each on 16 vCPUs (AMD EPYC, Intel Xeon).", "optB88-vdW single point on a slab in our DFT code, with a search for lower electronic states, 2 runs (64 to 78 atoms): 21 to 49 s each on 16 vCPUs (AMD EPYC, Intel Xeon).", "RPBE single point on a slab in our DFT code, with a search for lower electronic states, 2 runs (64 to 78 atoms): 18 to 35 s each on 16 vCPUs (AMD EPYC).", "searches for saddles and their ends with a learned potential, and not DFT (78 atoms): 36 s on one shared H100.", "rev-vdW-DF2 force constants of an adsorbate by finite differences in our DFT code, 3 runs (78 atoms): 303 to 459 s each on 16 vCPUs (AMD EPYC, Intel Xeon)."]}